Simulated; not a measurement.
{"formula": "ZnNi4O5", "space_group": "Immm", "property": "electric field gradients and quadrupole couplings", "method": {"name": "r²SCAN+U (U = 2.4 eV on Ni)", "program": "our DFT code", "known_error": "In our tests on 74 crystals, none a known magnet or with a U, 83 quadrupole couplings lay typically 10% from the measured ones, but small ones can be far off, and in four salts with nearly degenerate d orbitals Fe's Mössbauer splittings were mostly 1.6 to 3 times too large."}, "notes": ["The gradients are for atoms at rest. Vzz is the tensor's principal value of largest size. A coupling is the size of eQVzz/h, for the isotope's tabulated quadrupole moment Q (Stone, IAEA, INDC(NDS)-0833, 2021). A site's number counts its element's sites in the structure's order.", "The gradients are those of the magnetic state, whose order, uneven filling of the orbitals or slight distortion can give a site a gradient or an asymmetry that the structure's symmetry forbids. Where it makes a site's atoms differ, the largest is given. An NQR line leaves out the hyperfine field of that order, which would split it.", "The remaining notes are on the crystal's structure and ground state.", "In our tests on oxides of divalent Mn or Ni, the gap in r²SCAN with a U was mostly too narrow, by up to 1.8 eV.", "r²SCAN+U can choose the wrong magnetic order, or give one to a crystal that really has none."], "caution": "Some of these results are doubtful; see the notes after them.", "values": {"sites": {"Zn": {"Vzz_1e21_V_per_m2": -0.93, "asymmetry": 0.46, "Vzz_axis": "along b (towards a neighbouring O)", "isotope": "67Zn", "quadrupole_coupling_size_MHz": 2.74, "highest_NQR_line_MHz": 0.791}, "Ni1": {"Vzz_1e21_V_per_m2": 0.21, "asymmetry": 0.29, "isotope": "61Ni", "quadrupole_coupling_size_MHz": 0.839, "highest_NQR_line_MHz": 0.425}, "Ni2": {"Vzz_1e21_V_per_m2": -0.089, "asymmetry": 0.2, "isotope": "61Ni", "quadrupole_coupling_size_MHz": 0.347, "highest_NQR_line_MHz": 0.175}, "O1": {"Vzz_1e21_V_per_m2": -0.82, "asymmetry": 0.15, "isotope": "17O", "quadrupole_coupling_size_MHz": 0.507, "highest_NQR_line_MHz": 0.152}, "O2": {"Vzz_1e21_V_per_m2": 0.79, "asymmetry": 0.15, "isotope": "17O", "quadrupole_coupling_size_MHz": 0.49, "highest_NQR_line_MHz": 0.146}, "O3": {"Vzz_1e21_V_per_m2": 0.34, "asymmetry": 0.98, "isotope": "17O", "quadrupole_coupling_size_MHz": 0.212, "highest_NQR_line_MHz": 0.056}}}, "structure": {"cell": {"a": 2.974, "b": 4.195, "c": 14.848}, "sites": [["Zn", "2a", 0, 0, 0], ["Ni", "4i", 0, 0, 0.2008], ["Ni", "4i", 0, 0, 0.3994], ["O", "2d", 0.5, 0, 0.5], ["O", "4j", 0.5, 0, 0.102], ["O", "4j", 0.5, 0, 0.3003]], "relaxed_in": "r²SCAN+U (U = 2.4 eV on Ni)", "starting_structure": "a calculated one from the Materials Project"}, "ground_state": {"method": "r²SCAN+U", "program": "our DFT code", "energy_above_hull_meV_per_atom": 24, "magnetic_order": "antiferromagnetic"}, "notes_on_the_results": {"notes": ["The gradient at Ni1 and Ni2 is less sure than the known error says. In our repeats of gradients over 0.3 × 10²¹ V/m² that passed our other checks, our DFT code's and VASP's sizes differed by over a quarter at 17 of 48 sites of Ni and 12 of 44 of Ir, against 4% of all others.", "Where the asymmetry is near 1, Vzz's sign and axis say little."]}, "run_times": {"this_property": ["Our DFT code, r²SCAN+U single point with electric field gradients (20 atoms, 240 k-points, spin-polarised): 38 s on 16 vCPUs (AMD EPYC)."]}}